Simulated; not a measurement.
{"formula": "RuSe2", "space_group": "Pa-3", "property": "each d shell's own U and V, and the gap and moments with them", "method": {"name": "linear response for U and V, starting from the crystal as relaxed in r²SCAN", "program": "dft", "settings": {"element": "Ru"}, "run_in": "PBEsol+U+V", "as_run": ["The DFT code calculated U and V by linear response in PBEsol, without spin and with no atom moved, and repeated that until they were self-consistent."], "by_quantity": ["band gap: PBEsol with its own U and V"], "in_general": "U, the repulsion within a d shell, and V, that with the ligands' p shells, come from their occupations' response to shifted levels, self-consistently in PBEsol, on the ground state's structure and magnetic order. A U belongs to its functional and orbitals, here the 2+ ions'. Gaps missed measured ones by 0.7 eV on average. A 3d oxide's valence top can be falsely O p, as in LiCoO₂. The DFT code calculates the states, their responses and each U and V. Our own scripts take means, gaps and orbitals' shares from its outputs, and the middle of any V that it gives only as a range.", "caveats": ["U and V are calculated, but the orbitals on which they act were chosen here partly for giving gaps nearer to some measured ones, perhaps including this crystal's."]}, "notes": ["The DFT code calculated U and V by linear response in PBEsol, without spin and with no atom moved, and repeated that until they were self-consistent."], "values": {"mean_U_by_linear_response_in_eV": 5.74, "mean_V_to_the_ligands_by_linear_response_in_eV": 0.57, "band_gap_by_PBEsol+U+V_in_eV": 0.9, "largest_moment_of_an_atom_by_PBEsol+U+V_in_μB": 0, "d_share_of_the_valence-band_top_by_PBEsol+U+V_in_%": 23}, "structure": {"cell": {"a": 5.971}, "sites": [["Ru", "4a", 0, 0, 0], ["Se", "8c", 0.3803, 0.3803, 0.3803]], "relaxed_in": "r²SCAN", "starting_structure": "a measured one from the Crystallography Open Database"}, "notes_on_the_results": {"notes": ["U: Ru 5.74 eV. V: Ru–Se 0.57 eV at 2.49 Å.", "Raising the d levels of one Ru atom drives electrons out of its shell at 0.423 per eV with the potential held, and at 0.131 once the other electrons have responded. U is roughly the difference of those two rates' reciprocals.", "Occupations of the natural d orbitals, out of 1: Ru, 7.13 electrons, 0.94, 0.91 × 2, 0.41 × 2 of each spin.", "Band gap: U and V give 0.90 eV, the same U alone gives 0.93 eV, and plain PBEsol gives 0.30 eV.", "Within 0.3 eV of the k-mesh's band edges, the valence band is 73% Se p and 23% Ru d, and the conduction band 92% Se p. Here d is counted on the 2+ ions' orbitals."]}, "run_times": {"this_calculation": ["PBEsol+U+V self-consistent Hubbard parameters by DFPT with ground states and bands (12 atoms, 2×2×2 k-mesh, 4-point q-mesh): 1.7 min on 16 vCPUs (Intel Xeon)."]}}